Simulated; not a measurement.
{"property": "formation energy and charge levels of a defect in a 2D semiconductor or insulator", "host": "monolayer h-BN (honeycomb)", "formula": "BN", "defect": "Cu on a site of B", "symbol": "Cu_B", "series": ["Atoms on a site of B, in monolayer h-BN, with what is put in changing", "Monolayers with Cu on the site of a cation, with the host changing"], "method": "Plane-wave PAW DFT in our DFT code, on a free-standing monolayer that repeats only in its plane, with no symmetry and no vibrations. r²SCAN+rVV10 made 90 rough relaxations in a cell of 50 sites at one k-point, from different sites, remade bonds, random moves and net spins, and from the lowest neutral shapes among 120 relaxations in the learned potential PET-MAD and in another. r²SCAN+rVV10 relaxed the lowest few at each charge in the main cell of 162 sites at Γ, and HSE06, which has no dispersion here, relaxed the lowest few of those, and each charge's shape at the next. r²SCAN+rVV10 also tried HSE06's lowest. rev-vdW-DF2 relaxed only r²SCAN+rVV10's lowest, or failing that HSE06's. Each of these three functionals has its own lattice, which is held. Forces were brought under 0.025 eV/Å. The charges from −2 to +2 were tried. The screened hybrid is a single point on HSE06's structure. It is r²SCAN with a share of exact exchange that follows the sheet's calculated screening, from 18% at short range to 100% at long range. Spin–orbit coupling is only in the values that name it, which are single points with any moment along the normal. Each listed charge's lowest state in the main cell was tested by our DFT code's search for lower electronic states. A charged cell is corrected to a lone defect by our own form of the dielectric-slab correction (after Komsa and others, Phys. Rev. X 4, 031044), with r²SCAN+rVV10's static polarisabilities and the far atoms' potentials.", "lab_check_and_known_error": "This kind missed its lab check for levels, sites and ionisation energies, and passed it for the type of doping. The levels were measured by tunnelling in Mo and W dichalcogenides on substrates, while these sheets are free, and are themselves uncertain by 0.1 to 0.35 eV. With spin–orbit shifts added, HSE06's one-electron levels missed 21 measured depths by 0.30 eV on average (14% of the gap, against a mark of 10%), mostly by being shallower, and ordered 87% of clearly different pairs rightly. Its charge transition levels missed 12 by 0.29 eV (15%), the screened hybrid's by 0.27 (14%), and both ordered only 55% rightly. HSE06 had the measured type of doping in 24 of 26 cases, and the site, shape or spin in 10 of 14, some of them measured on thicker crystals, and two hosts' ionisation energies missed by 3% on average. Before doubtful measurements were set aside those were 25 of 29, 10 of 15 and, for three hosts, 6%. No formation energy was checked against a measurement. In r²SCAN+rVV10, and mostly in Mo and W dichalcogenides, a cell about twice as large moved formation energies and levels by 0.02 eV on average (under 1% of the mean energy or gap), though a shallow carrier's can move by 0.2. In that functional VASP repeated 49 formation energies to 0.02 eV on average (0.7% of their mean size), and 99 levels to under 0.01 eV (0.3% of the gap). In 59 cases from across this kind, a search with three times the starts found an HSE06 state that was over 0.1 eV lower (4% of a typical gap) at 10 of 195 charges, by up to 0.85 eV, though at none in a Mo or W dichalcogenide.", "definitions": "A defect counts as named while its guests stay near their sites and no other atom leaves its own by most of a bond. Other defects of the same atoms, such as swaps, weren't searched in full. Charge transition levels are thermodynamic, between the lowest shapes and spins found at each charge, and include the weakly screened energy of charging a sheet in vacuum. Of the band gaps, only the screened hybrid's and G₀W₀'s have that energy too, so a level just beyond another method's edge (a negative depth) can be inside a free sheet's gap. The screened hybrid's depths can be a few tenths of an eV too large, as its gap is mostly wider than G₀W₀'s and lacks spin–orbit coupling. A substrate or a dielectric would narrow the gap, and make donors and acceptors shallower. A carrier spreads over the cell if its mean weight on the outer half of the atoms is over 60% of that on all. A charge that is only such a carrier isn't counted, and a method that doesn't hold a charge has no value for its levels. A defect that is positive at mid-gap acts as a donor, and one that is negative as an acceptor, while a neutral one may still be a deep trap. There two charges are given where a level lies within 0.1 eV, and a neutral defect's spread carrier counts as given up. The screening length is 2π times the in-plane polarisability. One-electron levels are Kohn–Sham eigenvalues above that method's valence band, aligned by the far atoms with no charge correction. They're among the ten bands on either side of the last filled one, less those that spread over the cell. Without spin or spin–orbit coupling each holds two electrons. HSE06's solid reservoirs have r²SCAN+rVV10's cells, which are scaled to its own minimum unless they hold layers, chains or molecules. In a limit that is rich in one of the host's elements, the monolayer sets the other's, and no further compound is considered. A method in which the monolayer is unstable against its elements has no such limits. Heights count from the bent sheet, and nearest atoms are in Å from the defect's middle, with z along the normal. Moments are Hirshfeld's. A small v is a vacancy.", "notes": ["The bottom of this sheet's conduction band is a weakly bound state near the vacuum level, so depths from it are less sure.", "Cu_B(-1) bends or strains the whole cell, so its energy depends on the cell's size.", "At the charge +2, HSE06 didn't hold a further hole at the defect.", "At the charge +1, HSE06 didn't hold a further hole at the defect.", "At the charge -2, HSE06 didn't hold a further electron at the defect."], "host_values": {"lattice_constants_Å": {"HSE06": [2.495], "r²SCAN+rVV10": [2.499], "rev-vdW-DF2": [2.509]}, "bonds_in_HSE06_Å": {"B–N": [1.44]}, "band_gap_eV": {"HSE06": 5.67, "screened hybrid": 7.72, "r²SCAN+rVV10": 5.21, "rev-vdW-DF2": 4.36, "r²SCAN+rVV10 with spin–orbit coupling": 5.21, "G₀W₀ from r²SCAN, on HSE06's structure": 7.34}, "valence_band_from_the_vacuum_eV": {"HSE06": -6.57, "screened hybrid": -7.85, "r²SCAN+rVV10": -6.04, "rev-vdW-DF2": -5.97, "r²SCAN+rVV10 with spin–orbit coupling": -6.04}, "static_screening_length_in_r²SCAN+rVV10_Å": 8.6, "formation_energy_eV_per_formula_unit": {"HSE06": -2.67, "r²SCAN+rVV10": -2.69, "rev-vdW-DF2": -2.55}}, "formation_energy_when_neutral_eV": {"caution": "Some of these results are doubtful; see the notes after them.", "from fcc Cu and α-B": {"HSE06": 7.79, "r²SCAN+rVV10": 7.58, "rev-vdW-DF2": 7.48}, "on the two limits": "They are lower bounds, since a guest's own compounds with the host's elements may form first, which can raise them by several eV.", "B-rich, with Cu from fcc Cu": {"HSE06": 7.79, "r²SCAN+rVV10": 7.58, "rev-vdW-DF2": 7.48}, "N-rich, with Cu from fcc Cu": {"HSE06": 5.12, "r²SCAN+rVV10": 4.89, "rev-vdW-DF2": 4.93}, "notes_on_the_results": {"caution": ["The defect bends or strains the whole cell, so its energies depend on the cell's size, and a substrate would change them."]}}, "charge_with_the_Fermi_level_at_mid_gap": {"HSE06": "0 or -1", "screened hybrid": "0", "r²SCAN+rVV10": "0 or -1", "rev-vdW-DF2": "0"}, "charges_stable_within_the_gap": {"HSE06": [0, -1], "screened hybrid": [0, -1]}, "charge_transition_levels": [{"transition": "(0/-1)", "from_the_vacuum_eV": {"HSE06": -3.72, "screened hybrid": -3.74, "r²SCAN+rVV10": -3.39, "rev-vdW-DF2": -3.63, "r²SCAN+rVV10 with spin–orbit coupling": -3.39}, "above_the_valence_band_eV": {"HSE06": 2.85, "screened hybrid": 4.11, "r²SCAN+rVV10": 2.65, "rev-vdW-DF2": 2.34, "r²SCAN+rVV10 with spin–orbit coupling": 2.65}, "below_the_conduction_band_eV": {"HSE06": 2.82, "screened hybrid": 3.61, "r²SCAN+rVV10": 2.56, "rev-vdW-DF2": 2.02, "r²SCAN+rVV10 with spin–orbit coupling": 2.56}}], "agreement_of_the_methods": "HSE06, r²SCAN+rVV10 and rev-vdW-DF2 agree on the sign of the formation energy from the elements, and span 0.31 eV, or 4% of the largest. HSE06, screened hybrid, r²SCAN+rVV10 and rev-vdW-DF2 agree on its charge at mid-gap, though a level lies close to there. From the vacuum, the 4 functionals' (0/-1) levels span 0.35 eV, or 6% of HSE06's gap.", "states": [{"charge": 0, "method": "HSE06", "net_spin_μB": 2, "structure": "One Cu lies 0.98 Å along the normal from a site of B, with 3 N at 1.81 Å. The sheet bends by 0.9 Å across the cell.", "largest_moments_μB": ["Cu 0.84", "N 0.29", "N 0.29", "N 0.29"], "Bader_charges_e": ["Cu +1.05"], "one_electron_levels_in_the_gap_eV": {"HSE06": ["5.04: up, empty, 59% on Cu, 26% on N, 15% on B", "2.49 (×2): down, empty, 49% on N, 41% on Cu, 10% on B", "5.21: down, empty, 54% on Cu, 28% on N, 18% on B"], "r²SCAN+rVV10 with spin–orbit coupling": ["0.08 (×2): filled", "1.54 (×2): empty", "4.41: empty", "4.66: empty"]}, "nearest_atoms": ["Cu 0.00 0.00 -1.77", "N 1.43 -0.83 -1.05", "N 0.00 1.66 -1.05", "N -1.44 -0.83 -1.05", "B -1.27 2.21 -0.69", "B 1.28 -2.20 -0.69", "B 2.55 -0.01 -0.69", "B 1.26 2.21 -0.69", "B -2.55 -0.01 -0.69", "B -1.28 -2.20 -0.69", "N 2.50 1.44 -0.62", "N -2.50 1.44 -0.62", "N 0.00 -2.89 -0.62"], "next_states_found": [{"higher_by_eV": {"HSE06": 0.33}, "net_spin_μB": 0, "structure": "One Cu lies 0.97 Å along the normal from a site of B, with 3 N at 1.81 (×2) and 1.82 Å. The sheet bends by 0.9 Å across the cell. Its moments are opposed (a broken-symmetry state), so this isn't a true gap between multiplets."}]}, {"charge": -1, "method": "HSE06", "net_spin_μB": 1, "structure": "One Cu lies 0.86 Å along the normal and 0.05 Å sideways from a site of B, with 3 N at 1.82 Å. The sheet bends by 1.1 Å across the cell.", "largest_moments_μB": ["Cu 0.67", "N 0.15", "N 0.05"], "Bader_charges_e": ["Cu +0.98"], "one_electron_levels_in_the_gap_eV": {"HSE06": ["0.46 (×2): up, filled, 74% on N, 14% on B, 13% on Cu", "0.64: up, filled, 79% on N, 13% on B, 9% on Cu", "1.38: up, filled, 65% on N, 22% on Cu, 12% on B", "1.49: up, filled, 58% on N, 29% on Cu, 13% on B", "0.51: down, filled, 71% on N, 15% on Cu, 14% on B", "0.69: down, filled, 75% on N, 14% on Cu, 11% on B", "0.85: down, filled, 70% on N, 16% on B, 14% on Cu", "1.79: down, filled, 54% on N, 34% on Cu, 12% on B", "4.77: down, empty, 64% on Cu, 29% on N, 7% on B"], "r²SCAN+rVV10 with spin–orbit coupling": ["0.06: filled", "0.11 (×2): filled", "0.14: filled", "0.26: filled", "0.74: filled", "0.83: filled", "0.89 (×2): filled", "1.00: filled", "1.22: filled", "1.84: filled", "2.01: filled", "2.33: filled", "3.39: empty"]}, "charge_correction_eV": 0.9, "nearest_atoms": ["Cu -0.02 0.01 -1.85", "N 0.08 1.77 -1.39", "N 1.41 -0.81 -1.08", "N -1.50 -0.96 -1.39", "B 1.28 -2.19 -0.80", "B 2.54 -0.02 -0.80", "B -1.19 2.23 -0.95", "B -2.52 -0.09 -0.95", "B 1.29 2.26 -0.88", "B -1.31 -2.25 -0.88", "N -2.45 1.41 -0.89"]}], "lowest_neutral_shapes_of_the_search": [{"method": "r²SCAN+rVV10, roughly, in the small cell", "above_the_lowest_eV": 0.0, "net_spin_μB": 2, "structure": "One Cu lies 0.97 Å along the normal from a site of B, with 3 N at 1.81 Å. The sheet bends by 0.5 Å across the cell."}, {"method": "r²SCAN+rVV10, roughly, in the small cell", "above_the_lowest_eV": 0.53, "net_spin_μB": 0, "structure": "One Cu lies 0.30 Å sideways from a site of B, with 3 N at 1.75 (×2) and 1.80 Å and 2 B at 2.30 Å. The sheet bends by 0.7 Å across the cell."}, {"method": "r²SCAN+rVV10, roughly, in the small cell", "above_the_lowest_eV": 0.55, "net_spin_μB": 0, "structure": "One Cu lies 0.68 Å along the normal and 0.16 Å sideways from a site of B, with 3 N at 1.75 (×2) and 1.80 Å and 2 B at 2.50 Å. The sheet bends by 0.7 Å across the cell."}], "run_times": ["r²SCAN+rVV10 single point in our DFT code (50 atoms): 9 s on 4 vCPUs (AMD EPYC).", "r²SCAN+rVV10 rough relaxations of the search, up to eight in turn, in our DFT code, 19 runs (50 atoms): 24 to 1,743 s each on 4 vCPUs (AMD EPYC, Intel Xeon).", "relaxations with a learned potential, and not DFT (50 atoms): 9 s on one shared H100.", "relaxations with the learned potential PET-MAD, and not DFT (50 atoms): 165 s on 16 vCPUs (AMD EPYC).", "r²SCAN+rVV10 single point in our DFT code, 4 runs (162 atoms): 28 to 103 s each on 16 vCPUs (AMD EPYC).", "r²SCAN+rVV10 relaxation in our DFT code, 8 runs (162 atoms): 62 to 423 s each on 16 vCPUs (AMD EPYC, Intel Xeon).", "HSE06 single point in our DFT code (162 atoms): 16 s on one H200.", "HSE06 relaxation in our DFT code (162 atoms): 603 s on 16 vCPUs (Intel Xeon).", "HSE06 relaxation in our DFT code, 7 runs (162 atoms): 17 to 32 s each on one H200.", "HSE06 relaxation in our DFT code (162 atoms): 30 s on one H100.", "HSE06 search for a lower electronic state in our DFT code, 2 runs (162 atoms): 37 to 40 s each on one H200.", "r²SCAN+rVV10 search for a lower electronic state in our DFT code, 2 runs (162 atoms): 134 to 158 s each on 16 vCPUs (AMD EPYC).", "screened hybrid single point in our DFT code (162 atoms): 33 s on one H200.", "screened hybrid single point with a search for a lower electronic state in our DFT code, 2 runs (162 atoms): 86 to 110 s each on one H200.", "rev-vdW-DF2 single point in our DFT code (162 atoms): 27 s on 16 vCPUs (AMD EPYC).", "rev-vdW-DF2 relaxation with a search for a lower electronic state in our DFT code, 2 runs (162 atoms): 217 to 222 s each on 16 vCPUs (AMD EPYC).", "r²SCAN+rVV10 spin–orbit single point in our DFT code (162 atoms): 14 s on one H200.", "r²SCAN+rVV10 spin–orbit single point with a search for a lower electronic state in our DFT code, 2 runs (162 atoms): 22 to 26 s each on one H200."]}